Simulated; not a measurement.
{"formula": "RbBa2V2F11", "space_group": "I4/mmm", "property": "electric field gradients and quadrupole couplings", "method": {"name": "r²SCAN+U (U = 1 eV on V)", "program": "dft", "known_error": "In our tests on 74 crystals, none a known magnet or with a U, 83 quadrupole couplings lay typically 10% from the measured ones, but small ones can be far off, and in four salts with nearly degenerate d orbitals Fe's Mössbauer splittings were mostly 1.6 to 3 times too large."}, "notes": ["The gradients are for atoms at rest. Vzz is the tensor's principal value of largest size. A coupling is the size of eQVzz/h, for the isotope's tabulated quadrupole moment Q (Stone, IAEA, INDC(NDS)-0833, 2021). A site's number counts its element's sites in the structure's order.", "The gradients are those of the magnetic state, whose order, uneven filling of the orbitals or slight distortion can give a site a gradient or an asymmetry that the structure's symmetry forbids. Where it makes a site's atoms differ, the largest is given. An NQR line leaves out the hyperfine field of that order, which would split it.", "The remaining notes are on the crystal's structure and ground state.", "In our tests on five chlorides and bromides, the gap in r²SCAN with a U was up to 1.5 eV too narrow. We have tested no fluoride, whose gap may be several eV too narrow.", "r²SCAN+U can choose the wrong magnetic order, or give one to a crystal that really has none."], "caution": "The crystal's structure or ground state is in some doubt; see the notes after the results.", "values": {"sites": {"Rb": {"Vzz_1e21_V_per_m2": -3.45, "asymmetry": 0.0, "isotope": "87Rb", "quadrupole_coupling_size_MHz": 11.1, "highest_NQR_line_MHz": 5.56}, "Ba": {"Vzz_1e21_V_per_m2": -2.41, "asymmetry": 0.0, "isotope": "137Ba", "quadrupole_coupling_size_MHz": 13.7, "highest_NQR_line_MHz": 6.87}, "V": {"Vzz_1e21_V_per_m2": -10.1, "asymmetry": 0.0, "Vzz_axis": "along c (towards a neighbouring F)", "isotope": "51V", "quadrupole_coupling_size_MHz": 12.7, "highest_NQR_line_MHz": 2.71}, "F1": {"Vzz_1e21_V_per_m2": 10.3, "asymmetry": 0.0}, "F2": {"Vzz_1e21_V_per_m2": 3.35, "asymmetry": 0.0}, "F3": {"Vzz_1e21_V_per_m2": 4.24, "asymmetry": 0.7}}}, "structure": {"cell": {"a": 5.852, "c": 15.851}, "sites": [["Rb", "2a", 0, 0, 0], ["Ba", "4d", 0, 0.5, 0.25], ["V", "4e", 0, 0, 0.3772], ["F", "2b", 0, 0, 0.5], ["F", "4e", 0, 0, 0.2519], ["F", "16m", 0.2312, 0.2312, 0.3681]], "relaxed_in": "r²SCAN+U (U = 1 eV on V)", "starting_structure": "a calculated one, made by putting other elements into a structure from the Materials Project or the Crystallography Open Database and relaxing it with the learned potential PET-OMat"}, "ground_state": {"method": "r²SCAN+U", "program": "dft", "energy_above_hull_meV_per_atom": 17, "magnetic_order": "antiferromagnetic"}, "notes_on_the_results": {"notes": ["By Löwdin's projections, V's d orbitals hold 3.12 electrons, and dxy + dx²−y² − (dxz + dyz)/2 − dz² is −0.78, with z along the axis of Vzz. These counts move charge from anions to cations, so they compare only between sites with like neighbours, and to about 0.03 electron. A positive imbalance makes Vzz more positive, but uneven p orbitals, which aren't counted, often outweigh it.", "The remaining notes are on the crystal's structure and ground state.", "The electrons with a U may settle in several states, and this is the lowest that a search found in this cell."]}, "run_times": {"this_property": ["r²SCAN+U single point with electric field gradients (16 atoms, 147 k-points, spin-polarised): 38 s on 16 vCPUs (AMD EPYC).", "r²SCAN+U single point (16 atoms, 147 k-points, spin-polarised): 54 s on 16 vCPUs (Intel Xeon).", "Together these used 25 vCPU-minutes."]}}